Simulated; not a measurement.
{"formula": "TlWF6", "space_group": "P-1", "property": "Bader charges", "method": {"name": "r²SCAN+U (U = 3 eV on W), with Bader's analysis of the density", "program": "our DFT code", "known_error": "In our tests on over 100 crystals, our DFT code's and VASP's mean charges of an element differed by 0.01 e in the median, and by about 0.3 e at most, in perchlorates, where our DFT code's match a calculation with all the electrons."}, "notes": ["A Bader charge is not an oxidation state: in a salt it's usually smaller, and in an alloy it also counts how the atoms share the space.", "Our own script averages the atoms' charges, and gives any maximum of the density on a bond between two like atoms of a non-metal or metalloid to those atoms.", "The values leave out spin–orbit coupling.", "The remaining notes are on the crystal's structure and ground state.", "The gap in r²SCAN+U may be too narrow, but a U on Mo or W can also open a gap in a crystal that is really a metal.", "The magnetic orders were compared without spin–orbit coupling, which is strong on W, and can change which is lowest.", "r²SCAN+U can choose the wrong magnetic order, or give one to a crystal that really has none.", "A U can give moments to a compound with one d electron that really has none, as it does the metal SrVO₃, and VO₂, whose ions really pair.", "With a U, an order of the d orbitals can distort a crystal far more than it really does."], "caution": "The crystal's structure or ground state is in some doubt; see the notes after the results.", "values": {"mean_charges_e": {"Tl": 0.95, "W": 3.19, "F": -0.69}, "mean_basin_volumes_Å3": {"Tl": 28.8, "W": 9.4, "F": 15.1}}, "structure": {"cell": {"a": 4.935, "b": 5.145, "c": 5.18, "alpha": 96.47, "beta": 96.01, "gamma": 96.83}, "sites": [["Tl", "1a", 0, 0, 0], ["W", "1h", 0.5, 0.5, 0.5], ["F", "2i", 0.185, 0.583, 0.2986], ["F", "2i", 0.3062, 0.1861, 0.5828], ["F", "2i", 0.4356, 0.7079, 0.8134]], "relaxed_in": "r²SCAN+U (U = 3 eV on W)", "starting_structure": "a calculated one, made by putting other elements into a structure from the Materials Project or the Crystallography Open Database and relaxing it with the learned potential PET-OMat"}, "ground_state": {"method": "r²SCAN+U", "program": "our DFT code", "energy_above_hull_meV_per_atom": 0, "magnetic_order": "ferromagnetic", "kind_of_order_is_decided_in_this_method": false}, "notes_on_the_results": {"notes": ["The remaining notes are on the crystal's structure and ground state.", "The crystal's relaxation began in space group R-3 with 8 atoms in the primitive cell, and didn't keep that symmetry.", "The magnetic order is undecided, since the lowest states are too close to rank with confidence.", "The gap depends on the order: in r²SCAN+U and on the same k-points, another state, with opposed spins and no net moment, has a gap that is 0.07 eV wider."]}, "run_times": {"this_property": ["Our DFT code, r²SCAN+U single point with Bader charges (8 atoms, 320 k-points, spin-polarised): 41 s on 16 vCPUs (Intel Xeon)."]}}